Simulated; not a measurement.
{"formula": "SrMoO4", "space_group": "I4_1/a", "property": "the electronic and static permittivities, Born charges and optical vibrations at Γ", "method": {"name": "the dielectric response, starting from the crystal as relaxed in r²SCAN", "program": "our DFT code", "run_in": "r²SCAN", "as_run": ["Our DFT code calculated the response to a field and the vibrations at Γ by perturbation theory in r²SCAN, for the relaxed crystal."], "by_quantity": ["birefringence: r²SCAN, of the electrons alone, at long wavelengths; in size", "refractive index: r²SCAN, of the electrons alone, at long wavelengths"], "in_general": "Perturbation theory gives the electronic permittivity and, except in most magnets, the Born charges. Where it can't take the ground state's functional, another stands in. Harmonic vibrations give the ions' part. Against measurements, r²SCAN's electronic permittivity was typically 5% off (HSE06's 2%), at worst 31% high or 66% low, and the top frequency 3%. Across 120 crystals, r²SCAN's static permittivity was typically 4% off below 20, and 21% above. Our DFT code gives the electrons' response and force constants. A repeat uses VASP. Our own scripts take slopes where runs give only forces or Berry phases, impose symmetry and sum rules, find the modes, and apply Gonze and Lee's formulas."}, "notes": ["Our DFT code calculated the response to a field and the vibrations at Γ by perturbation theory in r²SCAN, for the relaxed crystal."], "values": {"electronic_permittivity": 3.46, "static_permittivity": 9.2, "refractive_index": 1.859, "birefringence": 0.002, "lowest_optical_vibration_at_Γ_in_cm⁻¹": 96, "highest_vibration_at_Γ_without_the_longitudinal_shift_in_cm⁻¹": 902, "highest_vibration_at_Γ_with_the_longitudinal_shift_in_cm⁻¹": 917}, "structure": {"origin_choice": 2, "cell": {"a": 5.411, "c": 11.987}, "sites": [["Sr", "4a", 0, 0.25, 0.125], ["Mo", "4b", 0, 0.25, 0.625], ["O", "16f", 0.138, 0.0137, 0.7065]], "relaxed_in": "r²SCAN", "starting_structure": "a measured one from the Crystallography Open Database"}, "notes_on_the_results": {"notes": ["Electronic permittivity ε∞, with the ions held: 3.46 in the plane of a and b and 3.46 along c, with a mean of 3.46. Well below the gap and above the vibrations, the mean gives a refractive index of 1.859, and the birefringence is 0.002, with the higher index for a field along c.", "Born charges in e, as means over directions: Sr +2.88, Mo +4.24, O −1.78 (principal values −3.24, −1.13 and −0.97).", "Static permittivity, with the ions free and the cell held: 9.89 in the plane of a and b and 7.89 along c, with a mean of 9.23. Of the 5.77 that the ions add to the mean, 2.25 comes from the vibration at 130 cm⁻¹ (kinetic energy 75% O and 23% Sr), 1.09 from that at 165 cm⁻¹ (41% Sr, 36% O and 22% Mo) and 0.71 from that at 153 cm⁻¹ (63% Sr and 28% Mo). The polar vibrations' mean frequency, weighted by what each adds and taken over inverse squares, is 164 cm⁻¹.", "Optical vibrations at Γ, without the longitudinal shift, run from 96 to 902 cm⁻¹, and number 33. The lowest one's kinetic energy is 63% Mo, 22% O and 14% Sr, and the highest one's 100% O. With the field that a long polar wave brings, the highest frequency in any direction is 917 cm⁻¹, and that vibration's kinetic energy is 79% O and 21% Mo."]}, "run_times": {"this_calculation": ["Our DFT code, r²SCAN DFPT Γ-point phonons, permittivity and Born charges with their ground state (12 atoms, 75 k-points): 78 s on 16 vCPUs (AMD EPYC)."]}}